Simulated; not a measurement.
{"series": "added HX (4.4 per nm², or 1 for each (1×1) cell of the unreconstructed face), on Ge(110), with one H on each top Ge atom", "what_changes": "the halogen X", "about": "These values are gathered from the members' own records, and the series may have further members that aren't given here. A pair of members is compared in the methods that have both. The methods disagree on it if two put it in opposite orders, each by more than any stated margin, and it's otherwise too close to tell if one is within that margin. Signs are counted likewise. A percentage is null where the mean size is within the margin. Agreement between methods doesn't show that they're right.", "quantities": [{"quantity": "the mean energy of HX(g) → HX(surface, split or whole), in eV", "methods_and_checks": ["r²SCAN+rVV10, on the lowest structures that a search on learned potentials and DFT's relaxations found. A mean or a change counts from the starting surface. RPBE, rev-vdW-DF2 and HSE06 are single points on the r²SCAN+rVV10 structures and lattice, and of those only rev-vdW-DF2 has dispersion. The cell keeps the untreated lattice, so a modified layer can be strained. Energies have no zero-point, thermal or spin–orbit terms, and none is a barrier. Against measurements, r²SCAN+rVV10 overbound atoms on metals by a mean 12% of their bonds (28% for halogens), where RPBE erred by 5%, and its shifts of levels were off by 38%. Both missed our marks. No binding energy was checked on a semiconductor."], "members": [{"member": "F", "note": "Back bonds broken in the cell: 1. Added atoms that lie beneath a neighbour, other than H on N, O or a halogen: 0. Atoms other than H, N, O, S and halogens that lie over 1.2 Å from the starting places that they best match: 1 Ge (up to 1.2 Å). Still whole: 5 of the 6 HF. A whole HF that only dispersion holds didn't count, and might be lower.", "r²SCAN+rVV10": -0.37, "RPBE": -0.14, "rev-vdW-DF2": -0.33, "HSE06": -0.23}, {"member": "Cl", "note": "Back bonds broken in the cell: 3. Added atoms that lie beneath a neighbour, other than H on N, O or a halogen: 0. Atoms other than H, N, O, S and halogens that lie over 1.2 Å from the starting places that they best match: 2 Ge (up to 4.9 Å; 2 lifted by over 1.5 Å, and at most 3.9). Still whole: 3 of the 6 HCl.", "r²SCAN+rVV10": -0.3, "RPBE": 0.0, "rev-vdW-DF2": -0.28, "HSE06": -0.11}], "agreement": {"margin": 0.03, "all methods": {"on_each_member's_sign": {"agree": 1, "disagree": 0, "too_close_to_tell": 1}, "on_each_pair's_order": {"agree": 1, "disagree": 0}}, "RPBE against r²SCAN+rVV10": {"on_each_member's_sign": {"agree": 1, "disagree": 0, "too_close_to_tell": 1}, "on_each_pair's_order": {"agree": 1, "disagree": 0}, "mean_difference": 0.265, "mean_absolute_difference_as_percent_of_the_mean_size": 79.1, "mean_absolute_difference_in_changes_between_members_as_percent_of_their_mean_size": 100.0}, "rev-vdW-DF2 against r²SCAN+rVV10": {"on_each_member's_sign": {"agree": 2, "disagree": 0}, "on_each_pair's_order": {"agree": 1, "disagree": 0}, "mean_difference": 0.03, "mean_absolute_difference_as_percent_of_the_mean_size": 9.0, "mean_absolute_difference_in_changes_between_members_as_percent_of_their_mean_size": 28.6}, "HSE06 against r²SCAN+rVV10": {"on_each_member's_sign": {"agree": 2, "disagree": 0}, "on_each_pair's_order": {"agree": 1, "disagree": 0}, "mean_difference": 0.165, "mean_absolute_difference_as_percent_of_the_mean_size": 49.3, "mean_absolute_difference_in_changes_between_members_as_percent_of_their_mean_size": 71.4}}}, {"quantity": "the rise of the vacuum level over the slab's inside, in eV", "methods_and_checks": ["r²SCAN+rVV10, on the lowest structures that a search on learned potentials and DFT's relaxations found. A mean or a change counts from the starting surface. RPBE, rev-vdW-DF2 and HSE06 are single points on the r²SCAN+rVV10 structures and lattice, and of those only rev-vdW-DF2 has dispersion. The cell keeps the untreated lattice, so a modified layer can be strained. Energies have no zero-point, thermal or spin–orbit terms, and none is a barrier. Against measurements, r²SCAN+rVV10 overbound atoms on metals by a mean 12% of their bonds (28% for halogens), where RPBE erred by 5%, and its shifts of levels were off by 38%. Both missed our marks. No binding energy was checked on a semiconductor. A rebuilt layer's shift of levels depends on the structure that its search ended in, which all the methods share. In 76 such layers a second search moved it by a mean 22% (0.24 eV) in r²SCAN+rVV10, and by up to 2 eV, with a change of sign. It moved 78 plain overlayers' shifts by a mean 4%, and seven of those by 0.05 to 0.5 eV."], "members": [{"member": "F", "r²SCAN+rVV10": 0.63, "RPBE": 0.61, "rev-vdW-DF2": 0.61, "HSE06": 0.64}, {"member": "Cl", "r²SCAN+rVV10": 0.86, "RPBE": 0.84, "rev-vdW-DF2": 0.82, "HSE06": 0.89}], "agreement": {"margin": 0.03, "all methods": {"on_each_member's_sign": {"agree": 2, "disagree": 0}, "on_each_pair's_order": {"agree": 1, "disagree": 0}}, "RPBE against r²SCAN+rVV10": {"on_each_member's_sign": {"agree": 2, "disagree": 0}, "on_each_pair's_order": {"agree": 1, "disagree": 0}, "mean_difference": -0.02, "mean_absolute_difference_as_percent_of_the_mean_size": 2.7, "mean_absolute_difference_in_changes_between_members_as_percent_of_their_mean_size": 0.0}, "rev-vdW-DF2 against r²SCAN+rVV10": {"on_each_member's_sign": {"agree": 2, "disagree": 0}, "on_each_pair's_order": {"agree": 1, "disagree": 0}, "mean_difference": -0.03, "mean_absolute_difference_as_percent_of_the_mean_size": 4.0, "mean_absolute_difference_in_changes_between_members_as_percent_of_their_mean_size": 8.7}, "HSE06 against r²SCAN+rVV10": {"on_each_member's_sign": {"agree": 2, "disagree": 0}, "on_each_pair's_order": {"agree": 1, "disagree": 0}, "mean_difference": 0.02, "mean_absolute_difference_as_percent_of_the_mean_size": 2.7, "mean_absolute_difference_in_changes_between_members_as_percent_of_their_mean_size": 8.7}}}]}